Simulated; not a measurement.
{"formula": "MnCo4Zn2", "space_group": "Cmmm", "property": "magnetic ground state among collinear orders", "method": {"name": "r²SCAN", "program": "dft", "known_error": "On metals of V to Ni other than oxides and halides in our tests, it told rightly whether a magnet has a net moment or is an antiferromagnet in 82 of 96, made strong magnets' net moments 14% too large on average, and gave moments to 13 of 22 that have no magnetic order. Its competing phases and elements may have used any of our builds. Put on one zero, their energies agreed within 0.13 meV per atom in nine of ten, but about one magnetic run in fifty ended in another state."}, "notes": ["The moments are spins alone, and a site's is that within a sphere whose radius is about 0.4 of its atom's shortest bond.", "A label such as Co1 counts that element's sites, in the structure's order.", "Moments that are too large can reverse the polarisation's sign, as they do in iron.", "r²SCAN puts the magnetic metals Cr, Fe and Co too low in energy beside many of their compounds, so one that has been made can seem unstable, most of all where that element is among its competing phases.", "In our tests r²SCAN made most magnetic metals' net moments too large, a few by over half. A weak moment can be several times too large, and even a large one may not be real."], "caution": "Some of these results are doubtful; see the notes after them.", "structure": {"cell": {"a": 2.801, "b": 21.91, "c": 2.844}, "sites": [["Mn", "2a", 0, 0, 0], ["Co", "4i", 0, 0.1283, 0], ["Co", "4j", 0, 0.4301, 0.5], ["Zn", "4j", 0, 0.3001, 0.5]], "relaxed_in": "r²SCAN", "starting_structure": "a calculated one from the Alexandria database"}, "values": {"magnetic_order": "ferromagnetic", "kind_of_order_is_decided_in_this_method": true, "net_moment_μB_per_formula_unit": 10.5, "magnetisation_T": 1.4, "site_moments_μB": {"Mn": 3.41, "Co1": 1.84, "Co2": 2.0, "Zn": -0.04}, "spin_polarisation_at_fermi_level_percent": -55, "list_of_orders": [{"order": "parallel spins", "energy_meV_per_magnetic_atom": 0}, {"order": "spins opposed in none of the Co1–Co2 pairs at 2.37 Å, none of the Co2–Mn pairs at 2.51 Å and all of the Co1–Co1 pairs at 5.52 Å", "energy_meV_per_magnetic_atom": 6.4}, {"order": "spins opposed in half of the Co1–Co2 pairs at 2.37 Å, half of the Co2–Mn pairs at 2.51 Å and none of the Co1–Co1 pairs at 5.52 Å", "energy_meV_per_magnetic_atom": 216}, {"order": "Co opposed to Mn (spins opposed in none of the Co1–Co2 pairs at 2.37 Å, all of the Co2–Mn pairs at 2.51 Å and none of the Co1–Co1 pairs at 5.52 Å)", "energy_meV_per_magnetic_atom": 220}]}, "ground_state": {"method": "r²SCAN", "program": "dft", "energy_above_hull_meV_per_atom": 86}, "notes_on_the_results": {"notes": ["By their coarse meshes of k-points, the list's energies can be several meV off.", "The polarisation is averaged over about 0.1 eV, and is negative since it favours the minority spin.", "This is the lowest state found from 24 collinear starts. The list's distances and energies, per Mn or Co atom, are from rougher runs with fewer k-points, on the structure relaxed from parallel spins. With the two compared states relaxed and with the full k-points, the best other state lies 4.7 meV per Mn or Co atom higher. The list leaves out further states, from +221 up."]}}